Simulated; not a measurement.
{"series": "Ions by the loss of OMe from Se(OMe)X, in the gas", "what_changes": "the ligand X", "about": "These values are gathered from the members' own records, and the series may have further members that aren't given here. A pair of members is compared in the methods that have both. The methods disagree on it if two put it in opposite orders, each by more than any stated margin, and it's otherwise too close to tell if one is within that margin. Signs are counted likewise. A percentage is null where the mean size is within the margin. Agreement between methods doesn't show that they're right.", "quantities": [{"quantity": "the threshold at 0 K of dissociative attachment, with the electron on what is lost, in eV", "methods_and_checks": ["A threshold is the least energy that an electron has to bring for the parts at rest, with no barrier or resonance calculated, and a negative one means that the step gives out energy. Single points in PySCF, in a triple-zeta basis with diffuse functions (quadruple zeta for CCSD(T)), on ωB97X-D3(BJ) structures, with a shared spin–orbit shift and, unless the value is vertical, zero-point energy. A member may never have been made. Each ion has the lowest form that any start reached. Other isomers weren't searched for, and may lie lower. Thresholds of attachment aren't checked against measurements."], "members": [{"member": "e⁻ + SeH(OMe) → SeH + OCH3⁻ (X = H)", "ωB97M-V": 0.6, "PBE0-D3(BJ)": 0.63, "r²SCAN-D4": 0.57, "B2GP-PLYP-D3(BJ)": 0.61, "CCSD(T)": 0.64}, {"member": "e⁻ + SeCl(OMe) → SeCl + OCH3⁻ (X = Cl)", "ωB97M-V": 0.79, "PBE0-D3(BJ)": 0.81, "r²SCAN-D4": 0.78, "B2GP-PLYP-D3(BJ)": 0.82, "CCSD(T)": 0.85}, {"member": "e⁻ + Se(OH)(OMe) → Se(OH) + OCH3⁻ (X = OH, hydroxo)", "ωB97M-V": 0.9, "PBE0-D3(BJ)": 0.91, "r²SCAN-D4": 0.87, "B2GP-PLYP-D3(BJ)": 0.91, "CCSD(T)": 0.96}, {"member": "e⁻ + Se(OMe)2 → Se(OMe) + OCH3⁻ (X = OMe, methoxo)", "ωB97M-V": 0.9, "PBE0-D3(BJ)": 0.9, "r²SCAN-D4": 0.85, "B2GP-PLYP-D3(BJ)": 0.9, "CCSD(T)": 0.96}], "agreement": {"margin": 0.05, "all methods": {"on_each_member's_sign": {"agree": 4, "disagree": 0}, "on_each_pair's_order": {"agree": 5, "disagree": 0, "too_close_to_tell": 1}}, "PBE0-D3(BJ) against ωB97M-V": {"on_each_member's_sign": {"agree": 4, "disagree": 0}, "on_each_pair's_order": {"agree": 5, "disagree": 0, "too_close_to_tell": 1}, "mean_difference": 0.015, "mean_absolute_difference_as_percent_of_the_mean_size": 1.9, "mean_absolute_difference_in_changes_between_members_as_percent_of_their_mean_size": 9.9}, "r²SCAN-D4 against ωB97M-V": {"on_each_member's_sign": {"agree": 4, "disagree": 0}, "on_each_pair's_order": {"agree": 5, "disagree": 0, "too_close_to_tell": 1}, "mean_difference": -0.03, "mean_absolute_difference_as_percent_of_the_mean_size": 3.8, "mean_absolute_difference_in_changes_between_members_as_percent_of_their_mean_size": 11.9}, "B2GP-PLYP-D3(BJ) against ωB97M-V": {"on_each_member's_sign": {"agree": 4, "disagree": 0}, "on_each_pair's_order": {"agree": 5, "disagree": 0, "too_close_to_tell": 1}, "mean_difference": 0.0125, "mean_absolute_difference_as_percent_of_the_mean_size": 1.6, "mean_absolute_difference_in_changes_between_members_as_percent_of_their_mean_size": 8.9}, "CCSD(T) against ωB97M-V": {"on_each_member's_sign": {"agree": 4, "disagree": 0}, "on_each_pair's_order": {"agree": 5, "disagree": 0, "too_close_to_tell": 1}, "mean_difference": 0.055, "mean_absolute_difference_as_percent_of_the_mean_size": 6.9, "mean_absolute_difference_in_changes_between_members_as_percent_of_their_mean_size": 5.9}}}, {"quantity": "the threshold at 0 K of dissociative ionisation, in eV", "methods_and_checks": ["A threshold is the least energy that an electron has to bring for the parts at rest, with no barrier or resonance calculated, and a negative one means that the step gives out energy. Single points in PySCF, in a triple-zeta basis with diffuse functions (quadruple zeta for CCSD(T)), on ωB97X-D3(BJ) structures, with a shared spin–orbit shift and, unless the value is vertical, zero-point energy. A member may never have been made. Each ion has the lowest form that any start reached. Other isomers weren't searched for, and may lie lower. The check that follows covers only the members that are marked as within it. On 16 measured thresholds of dissociative ionisation (of halomethanes, three hydrides and three carbonyls), ωB97M-V is off by a mean of 0.25 eV (2.1%), which passes the limit of 3% that was set beforehand, as do its trends."], "members": [{"member": "e⁻ + SeH(OMe) → SeH⁺ + OCH3 + 2 e⁻ (X = H)", "ωB97M-V": 11.84, "PBE0-D3(BJ)": 11.79, "r²SCAN-D4": 11.77, "B2GP-PLYP-D3(BJ)": 11.83, "CCSD(T)": 11.93}, {"member": "e⁻ + SeCl(OMe) → SeCl⁺ + OCH3 + 2 e⁻ (X = Cl)", "ωB97M-V": 11.58, "PBE0-D3(BJ)": 11.47, "r²SCAN-D4": 11.41, "B2GP-PLYP-D3(BJ)": 11.59, "CCSD(T)": 11.73}, {"member": "e⁻ + Se(OH)(OMe) → Se(OH)⁺ + OCH3 + 2 e⁻ (X = OH, hydroxo)", "ωB97M-V": 11.49, "PBE0-D3(BJ)": 11.38, "r²SCAN-D4": 11.34, "B2GP-PLYP-D3(BJ)": 11.49, "CCSD(T)": 11.64}, {"member": "e⁻ + Se(OMe)2 → Se(OMe)⁺ + OCH3 + 2 e⁻ (X = OMe, methoxo)", "ωB97M-V": 11.1, "PBE0-D3(BJ)": 10.96, "r²SCAN-D4": 10.89, "B2GP-PLYP-D3(BJ)": 11.05, "CCSD(T)": 11.25}], "agreement": {"margin": 0.05, "all methods": {"on_each_member's_sign": {"agree": 4, "disagree": 0}, "on_each_pair's_order": {"agree": 6, "disagree": 0}}, "PBE0-D3(BJ) against ωB97M-V": {"on_each_member's_sign": {"agree": 4, "disagree": 0}, "on_each_pair's_order": {"agree": 6, "disagree": 0}, "mean_difference": -0.102, "mean_absolute_difference_as_percent_of_the_mean_size": 0.9, "mean_absolute_difference_in_changes_between_members_as_percent_of_their_mean_size": 11.7}, "r²SCAN-D4 against ωB97M-V": {"on_each_member's_sign": {"agree": 4, "disagree": 0}, "on_each_pair's_order": {"agree": 6, "disagree": 0}, "mean_difference": -0.15, "mean_absolute_difference_as_percent_of_the_mean_size": 1.3, "mean_absolute_difference_in_changes_between_members_as_percent_of_their_mean_size": 19.0}, "B2GP-PLYP-D3(BJ) against ωB97M-V": {"on_each_member's_sign": {"agree": 4, "disagree": 0}, "on_each_pair's_order": {"agree": 6, "disagree": 0}, "mean_difference": -0.0125, "mean_absolute_difference_as_percent_of_the_mean_size": 0.2, "mean_absolute_difference_in_changes_between_members_as_percent_of_their_mean_size": 8.2}, "CCSD(T) against ωB97M-V": {"on_each_member's_sign": {"agree": 4, "disagree": 0}, "on_each_pair's_order": {"agree": 6, "disagree": 0}, "mean_difference": 0.135, "mean_absolute_difference_as_percent_of_the_mean_size": 1.2, "mean_absolute_difference_in_changes_between_members_as_percent_of_their_mean_size": 7.8}}}, {"quantity": "the threshold at 0 K of dissociative attachment, with the electron on what remains, in eV", "methods_and_checks": ["A threshold is the least energy that an electron has to bring for the parts at rest, with no barrier or resonance calculated, and a negative one means that the step gives out energy. Single points in PySCF, in a triple-zeta basis with diffuse functions (quadruple zeta for CCSD(T)), on ωB97X-D3(BJ) structures, with a shared spin–orbit shift and, unless the value is vertical, zero-point energy. A member may never have been made. Each ion has the lowest form that any start reached. Other isomers weren't searched for, and may lie lower. Thresholds of attachment aren't checked against measurements."], "members": [{"member": "e⁻ + SeH(OMe) → SeH⁻ + OCH3 (X = H)", "ωB97M-V": -0.01, "PBE0-D3(BJ)": -0.08, "r²SCAN-D4": -0.16, "B2GP-PLYP-D3(BJ)": 0.05, "CCSD(T)": 0.06}, {"member": "e⁻ + SeCl(OMe) → SeCl⁻ + OCH3 (X = Cl)", "ωB97M-V": -0.14, "PBE0-D3(BJ)": -0.15, "r²SCAN-D4": -0.16, "B2GP-PLYP-D3(BJ)": -0.06, "CCSD(T)": -0.04}, {"member": "e⁻ + Se(OH)(OMe) → Se(OH)⁻ + OCH3 (X = OH, hydroxo)", "ωB97M-V": 0.65, "PBE0-D3(BJ)": 0.61, "r²SCAN-D4": 0.58, "B2GP-PLYP-D3(BJ)": 0.71, "CCSD(T)": 0.73}, {"member": "e⁻ + Se(OMe)2 → Se(OMe)⁻ + OCH3 (X = OMe, methoxo)", "ωB97M-V": 0.55, "PBE0-D3(BJ)": 0.51, "r²SCAN-D4": 0.48, "B2GP-PLYP-D3(BJ)": 0.63, "CCSD(T)": 0.65}], "agreement": {"margin": 0.05, "all methods": {"on_each_member's_sign": {"agree": 2, "disagree": 1, "too_close_to_tell": 1}, "on_each_pair's_order": {"agree": 5, "disagree": 0, "too_close_to_tell": 1}}, "PBE0-D3(BJ) against ωB97M-V": {"on_each_member's_sign": {"agree": 3, "disagree": 0, "too_close_to_tell": 1}, "on_each_pair's_order": {"agree": 6, "disagree": 0}, "mean_difference": -0.04, "mean_absolute_difference_as_percent_of_the_mean_size": 11.9, "mean_absolute_difference_in_changes_between_members_as_percent_of_their_mean_size": 6.1}, "r²SCAN-D4 against ωB97M-V": {"on_each_member's_sign": {"agree": 3, "disagree": 0, "too_close_to_tell": 1}, "on_each_pair's_order": {"agree": 5, "disagree": 0, "too_close_to_tell": 1}, "mean_difference": -0.0775, "mean_absolute_difference_as_percent_of_the_mean_size": 23.0, "mean_absolute_difference_in_changes_between_members_as_percent_of_their_mean_size": 13.3}, "B2GP-PLYP-D3(BJ) against ωB97M-V": {"on_each_member's_sign": {"agree": 3, "disagree": 0, "too_close_to_tell": 1}, "on_each_pair's_order": {"agree": 6, "disagree": 0}, "mean_difference": 0.07, "mean_absolute_difference_as_percent_of_the_mean_size": 20.7, "mean_absolute_difference_in_changes_between_members_as_percent_of_their_mean_size": 2.7}, "CCSD(T) against ωB97M-V": {"on_each_member's_sign": {"agree": 2, "disagree": 0, "too_close_to_tell": 2}, "on_each_pair's_order": {"agree": 6, "disagree": 0}, "mean_difference": 0.0875, "mean_absolute_difference_as_percent_of_the_mean_size": 25.9, "mean_absolute_difference_in_changes_between_members_as_percent_of_their_mean_size": 3.8}}}]}